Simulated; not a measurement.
{"formula": "Ru2TiSi", "space_group": "Fm-3m", "property": "relaxed structure and ground state", "method": {"name": "SCAN", "program": "VASP 6.6.1", "in_general": "The crystal is relaxed with density functional theory in VASP, a plane-wave PAW code, using SCAN, a meta-GGA functional, with spin. DFT starts from a learned potential's guess (PET-MAD or PET-OMat) where that lies near the starting structure, and from the starting structure too where the guess goes far. A few collinear magnetic orders are tried wherever a moment survives, and the relaxation keeps the starting symmetry unless such an order lowers it. All this is at 0 K, for perfectly ordered crystals, without zero-point energy, spin–orbit coupling, a Hubbard U or long-range dispersion forces. VASP gives the energies, forces and stresses, and our own optimiser moves the atoms and the cell, with the stress corrected for the finite cutoff."}, "values": {"volume_Å3_per_atom": 13.1, "density_g_per_cm3": 8.81, "formation_energy_eV_per_atom": -1.038, "band_gap_eV": 0.21, "least_direct_gap_eV": 0.88, "magnetic_order": "none"}, "structure": {"cell": {"a": 5.941}, "sites": [["Ru", "8c", 0.25, 0.25, 0.25], ["Ti", "4a", 0, 0, 0], ["Si", "4b", 0.5, 0.5, 0.5]], "relaxed_in": "SCAN", "starting_structure": "a calculated one from the Materials Cloud three-dimensional crystals database, as copied in the data set Massive Atomic Diversity", "before_relaxation": {"space_group": "Fm-3m", "cell": {"a": 5.933}, "sites": [["Ru", "8c", 0.25, 0.25, 0.25], ["Ti", "4a", 0, 0, 0], ["Si", "4b", 0.5, 0.5, 0.5]]}}, "notes_on_the_results": {"notes": ["Relaxed Ru₂TiSi: space group Fm-3m, 4 atoms in the primitive cell, 13.10 Å³ per atom, 8.81 g/cm³", "Neighbours: Ru has 4 Ti at 2.57 Å, 4 Si at 2.57 Å and 6 Ru at 2.97 Å. Ti has 8 Ru at 2.57 Å and 6 Si at 2.97 Å. Si has 8 Ru at 2.57 Å and 6 Ti at 2.97 Å.", "Formation energy: −1.038 eV per atom, from hcp Ru (space group P6_3/mmc), ω-Ti (space group P6/mmm, ferrimagnetic in SCAN, unlike the real metal; SCAN puts this form 27 meV per atom lower than hcp Ti) and Si (space group Fd-3m).", "Magnetism: no moments survive from a start with parallel spins.", "Band gap (SCAN): 0.21 eV, indirect, from Γ to X. The least direct gap is 0.88 eV, at Γ."]}, "run_times": {"this_calculation": ["The learned potential PET-MAD, first guess at the structure, which DFT may not use (4 atoms): 12 s on 4 vCPUs (Intel Xeon).", "VASP, SCAN single point, 3 runs (4 atoms): from 39 s (8×8×8 k-mesh) to 43 s (5×5×5 k-mesh, spin-polarised, light settings) on 4 vCPUs, summing to 2.1 min.", "The learned potential PET-OMat, finite-difference Hessian to precondition DFT's relaxation (4 atoms): 7 s on 4 vCPUs (AMD EPYC).", "VASP, SCAN relaxation (4 atoms, 6×6×6 k-mesh, 3 steps): 67 s on 4 vCPUs (Intel Xeon).", "VASP, SCAN single point with band energies (4 atoms, 7×7×7 k-mesh, bands at 114 k-points): 3.0 min on 4 vCPUs (AMD EPYC).", "Together these used 26 vCPU-minutes."]}}